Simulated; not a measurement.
{"formula": "C6H5Cl2NaO4S", "space_group": "P2_1/c", "property": "point defect", "of": {"defect": "C vacancy", "site": ["C", "4e", 0.4159, 0.0665, 0.7522]}, "method": {"name": "r²SCAN+rVV10 supercell at one k-point, searched from several starting structures in PBEsol, corrected for its size, and set against HSE06's band edges", "program": "VASP 6.6.1, with our DFT code for the band edges and the permittivity, and pydefect 0.10.1 for the correction"}, "notes": ["The remaining notes are on the crystal's structure and ground state.", "The gap in r²SCAN+rVV10 is typically 20 to 30% too narrow, by our tests."], "caution": "Some of these results are doubtful; see the notes after them.", "values": {"host_band_gap_eV": 4.79, "stable_charges": [1, 0], "further_charges_may_be_stable": true, "transition_levels": [{"charges": "+1/0", "above_valence_band_eV": 0.38, "below_conduction_band_eV": 4.42}], "formation_energy_with_fermi_level_at_valence_band_top_eV": {"+1": 0.24, "0": 0.62}, "formation_energy_with_fermi_level_in_mid_gap_eV": 0.62, "growth_for_these_energies": {"chemical_potentials_from_elements_at_0_K_eV": {"C": 0.0}, "in_equilibrium_with": ["the phases into which the crystal would decompose, in its place", "elemental C", "solid (H₃O)Cl from the Materials Project", "solid (H₃O)Cl·2H₂O from the Materials Project"]}, "unpaired_electrons": {"+1": 1, "0": 0}}, "structure": {"cell": {"a": 16.934, "b": 5.42, "c": 10.642, "beta": 105.64}, "sites": [["Na", "4e", 0.0805, 0.1006, 0.2156], ["H", "4e", 0.0661, 0.1537, 0.9218], ["H", "4e", 0.0855, 0.5738, 0.3496], ["H", "4e", 0.2603, 0.6681, 0.7503], ["H", "4e", 0.408, 0.1355, 0.1158], ["H", "4e", 0.4781, 0.1091, 0.8074], ["C", "4e", 0.2534, 0.5332, 0.1156], ["C", "4e", 0.2933, 0.6824, 0.2198], ["C", "4e", 0.296, 0.162, 0.5784], ["C", "4e", 0.3739, 0.6306, 0.2869], ["C", "4e", 0.3766, 0.2117, 0.6466], ["C", "4e", 0.4159, 0.0665, 0.7522], ["O", "4e", 0.05, 0.0706, 0.8373], ["O", "4e", 0.1058, 0.1395, 0.5616], ["O", "4e", 0.1258, 0.6996, 0.6058], ["O", "4e", 0.1395, 0.63, 0.9012], ["S", "4e", 0.1472, 0.5872, 0.04], ["Cl", "4e", 0.2518, 0.1516, 0.9469], ["Cl", "4e", 0.4213, 0.6908, 0.9216]], "relaxed_in": "r²SCAN+rVV10", "starting_structure": "a measured one from the Crystallography Open Database"}, "ground_state": {"method": "r²SCAN+rVV10", "program": "our DFT code", "energy_above_hull_meV_per_atom": 225, "magnetic_order": "none"}, "notes_on_the_results": {"notes": ["Charges from +2 to −2 were calculated, in a supercell of 152 atoms whose images lie 10.8 Å apart. There, at one mean-value k-point, away from Γ, VASP relaxed eleven defect structures with PBEsol, and then, with r²SCAN+rVV10, the best at each charge that the defect held. A relaxation stops, often at its first step in the second functional, once it is predicted to gain under 4 meV more in the first or 8 meV in the second, and that gain is counted. One that runs out of steps may have up to 50 meV left. The size correction (after Kumagai and Oba) uses a static permittivity of 3.1 to 4.1 by axis. Of three sites it is on the one that is lowest at a charge of 0, by 0.26 and 0.31 eV in PBEsol. Its other charges were started only there, and on another site its levels may differ. Of the six sites that C has, only three were calculated.", "Aligned by the mean electrostatic potential, HSE06's valence-band top lies 0.43 eV below r²SCAN+rVV10's, and its conduction-band bottom 0.38 eV above r²SCAN+rVV10's, whose gap is 3.99 eV with the supercell's settings. Unless it is said below, a deep level stays put while those edges move, so its depth changes by that edge's shift.", "At a charge of 0, one H atom nearby moves 1.8 Å towards the site, and then has 1 C at 1.10 Å, while one other H atom moves 1.5 Å, and 3 atoms have between them formed 1 C–H bond of 1.10 Å and 1 C–C bond of 1.50 Å. At a charge of +1, with one unpaired electron and 55% of the atoms' spin on two C and one Cl, one H atom nearby moves 1.7 Å towards the site, and then has 1 C at 1.10 Å, while one other H atom moves 1.6 Å, and 3 atoms have between them formed 1 C–H bond of 1.10 Å and 1 C–C bond of 1.49 Å. At a charge of −2, one H atom nearby moves 1.8 Å away from the site, and then has 1 C at 1.11 Å, while one other H atom moves 1.6 Å towards the site, and 4 atoms have between them formed 1 C–H bond of 1.11 Å and 1 C–C bond of 1.41 Å.", "By these energies the crystal can't form from Cl₂, H₂ and O₂ at 1000 K and 1 bar (−1.20 eV for Cl, −0.71 eV for H and −1.10 eV for O), so, of the growths that its competing phases allow, the one that needs the least of those gases is taken, whether or not it is the best. These energies put the crystal 225 meV per atom above its competing phases of other formulas, so it is taken as level with them, which narrows the chemical potentials' range or fixes them.", "The following capture's numbers are only for information, and aren't settled, since the energy of one of its two charges isn't. At a charge of −2 the defect can capture a hole from the valence-band top, which frees 4.11 eV. The atoms then move, by 2.4 amu^½ Å in mass-weighted distance, and give 0.43 eV to phonons, so the emission peaks at 3.69 eV. Of that relaxation, 0.10 eV is the correction for the cell's size, mostly for the ions' polarisation beyond it. The motion and its forces are only those within the cell. By the forces that set off that motion, the phonons' mean energy is 97 meV, and so the Huang–Rhys factor is 4.4. That makes the band 0.48 eV wide at half its height in the cold, and 0.49 eV at 300 K. The two states' parabolas cross 8.0 eV up, which is the classical barrier to capture without light. Any error in HSE06's gap passes into these energies. This capture is at the level (−1/−2), 4.11 eV above the valence-band top and 0.68 eV below the conduction-band bottom. That isn't among the levels above, since the state at a charge of −1 misses being stable by 0.26 eV where it comes nearest. In that state, with one unpaired electron and 81% of the atoms' spin on five C, one H atom nearby moves 2.1 Å away from the site, and then has 1 C at 1.10 Å, while one other H atom moves 1.6 Å towards the site, and 4 atoms have between them formed 1 C–H bond of 1.10 Å and 1 C–C bond of 1.41 Å.", "At a charge of −2, but for the move of the conduction-band bottom to HSE06's, electrons are bound hardly more deeply than in the perfect crystal, if at all, and may lie on the host. So that charge isn't counted. Whether a charge more negative than 0 is stable isn't known, since that turns on an energy that this method can't give.", "These numbers aren't settled, and are only for information. With the Fermi level at the valence-band top, the formation energy came out at 5.24 eV at a charge of −1 and 9.36 eV at −2. Counted from the valence-band top, the runs put the level (0/−2) at 4.37 eV.", "With the Fermi level at the valence-band top, the formation energy is 1.68 eV at a charge of +2. By these runs that charge is never stable, and in a larger cell the defect may not keep it.", "No growth is in equilibrium with so unstable a crystal. Its own atoms' chemical potentials are on average 0.23 eV higher than those that are used, and one element's may be many times that, which would shift the formation energies, but not the levels.", "The level (+1/0) lies inside r²SCAN's own valence band, and would leave the gap if it moved with that edge to HSE06's. By this method, the last hole at a charge of +1 is bound hardly more deeply, if at all, than one that traps itself in the perfect crystal, which gains perhaps 0.29 eV with its self-interaction avoided. So it may belong or pass to the host, and that charge may not be stable. Only the nearest neighbours are listed, so longer bonds may be left out. HSE06 often makes so wide a gap too narrow, by a few tenths of an eV or, in the widest, by over 2 eV, so levels may lie further from one edge or both than is given, and one just inside the true gap may be missed. The edges' error also passes into the formation energies of charged states, and of those with a shallow or localised carrier."], "on_the_method": {"known_error": "This sort of defect wasn't checked systematically, but donors' levels deeper than 0.1 eV were 0.4 eV from measured ones on average, and anion vacancies' 0.6 eV; formation energies were 0.5 eV off for Schottky and Frenkel pairs, nearly all in halides, and a like calculation of neutral oxygen vacancies was 0.8 eV off."}}, "run_times": {"this_property": ["Our DFT code, r²SCAN single point, 2 runs (76 atoms): 11 s (15 k-points) and 25 s (48 k-points) on 16 vCPUs (AMD EPYC).", "Our DFT code, r²SCAN single point with band energies, 7 runs (76 atoms): from 18 s (15 k-points, bands at 18 k-points) to 39 s (15 k-points, bands at 48 k-points) on 16 vCPUs (AMD EPYC), summing to 3.2 min.", "Our DFT code, HSE06 single point with band energies (76 atoms, 8 k-points, bands at 1 k-point): 4.8 min on 32 vCPUs (AMD EPYC).", "Our DFT code, r²SCAN DFPT Γ-point phonons, permittivity and Born charges with their ground state (76 atoms, 15 k-points, further k-points of its own for the field's response): 4.4 min on 16 vCPUs (AMD EPYC).", "pydefect, finite-size charge corrections, 14 runs: 2 to 3 s each on 4 vCPUs, summing to 31 s.", "Its runs, timed or not, include those on the perfect crystal, and any on an element, but not those behind its hull of competing phases."]}}